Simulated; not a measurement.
{"formula": "MnNiSb", "space_group": "F-43m", "property": "sound speeds, the Debye temperature, and rough estimates of the thermal conductivity", "method": {"name": "Christoffel's equation for sound, starting from the crystal as relaxed in MS2", "program": "VASP 6.6.1", "run_in": "MS2", "by_quantity": ["Debye temperature, longitudinal speed of sound, transverse speed of sound: MS2, from the elastic constants"], "in_general": "The elastic constants, from strained cells in the ground state's own method, give the speeds and the Debye temperature. Cahill's model gives the conductivity of a glass, and Slack's formula a rough one for the crystal, with no scattering calculated and the anharmonicity guessed from Poisson's ratio. In our test on 51 measured crystals, with r²SCAN's elastic constants, Slack's was typically off by a factor of 2.6, either way. The ground state's own program gives the stresses. Our own scripts fit the elastic constants to them, and apply the published formulas.", "caveats": ["In our tests on magnetic metals, MS2's runs in VASP on one structure settled in states up to 0.17 eV per atom apart."]}, "structure": {"cell": {"a": 5.852}, "sites": [["Mn", "4a", 0, 0, 0], ["Ni", "4c", 0.25, 0.25, 0.25], ["Sb", "4b", 0.5, 0.5, 0.5]], "relaxed_in": "MS2", "starting_structure": "a measured one from the Crystallography Open Database"}, "values": {"longitudinal_sound_speed_of_a_polycrystal_in_km/s": 4.98, "shear_sound_speed_of_a_polycrystal_in_km/s": 2.68, "Debye_mean_of_the_sound_speeds_in_km/s": 2.99, "highest_sound_speed_in_any_direction_in_km/s": 5.04, "lowest_sound_speed_in_any_direction_in_km/s": 2.54, "acoustic_impedance_of_a_polycrystal_in_MRayl": 38.8, "Debye_temperature_from_the_elastic_constants_in_K": 348, "least_lattice_thermal_conductivity_at_300_K_by_Cahill's_model_in_W/(m_K)": 0.8, "lattice_thermal_conductivity_at_300_K_by_Slack's_formula_in_W/(m_K)": null}, "notes_on_the_results": {"notes": ["Sound, from the elastic constants by VASP's MS2: in a polycrystal 4.98 km/s lengthwise and 2.68 in shear, from a bulk modulus of 119 GPa, a shear modulus of 56.0 GPa and a density of 7.80 g/cm³. Its acoustic impedance is 38.8 MRayl.", "The three waves' speeds in km/s are 4.88, 2.77 and 2.77 along a. Over all directions they range from 2.54 to 5.04.", "Debye temperature: 348 K, from a mean speed of 2.99 km/s, which is over the single crystal's directions and weights the slowest waves most.", "Cahill's model gives 0.80 W/(m K) at 300 K for the conductivity that its lattice would have as a glass, which is roughly the least that it could have.", "In MS2 it is a metal, whose electrons carry and scatter heat, so Slack's estimate is left out."]}, "run_times": {"this_calculation": ["The learned potential PET-OMat, finite-difference Hessian to precondition DFT's relaxation, 3 runs (3 atoms): 1 to 11 s each on 4 vCPUs (AMD EPYC), summing to 23 s.", "VASP, MS2 relaxation in a fixed cell for the elastic constants, 2 runs (3 atoms, 18×18×18 k-mesh, spin-polarised): 21 min (2 steps) and 26 min (3 steps) on 32 vCPUs (AMD EPYC).", "VASP, MS2 relaxation in a fixed cell for the elastic constants (3 atoms, 18×18×18 k-mesh, spin-polarised, 1 step): 4.9 min on 16 vCPUs (AMD EPYC).", "Together these used 27 vCPU-hours."]}}